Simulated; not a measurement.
{"formula": "Pd7InSe2", "space_group": "I4/mmm", "property": "Bader charges", "method": {"name": "r²SCAN, with Bader's analysis of the density", "program": "our DFT code", "known_error": "In our tests on over 100 crystals, our DFT code's and VASP's mean charges of an element differed by 0.01 e in the median, and by about 0.3 e at most, in perchlorates, where our DFT code's match a calculation with all the electrons."}, "notes": ["Sites are numbered by element in the order of the structure's list, and are given only where an element's atoms differ by 0.05 e or more.", "A Bader charge is not an oxidation state: in a salt it's usually smaller, and in an alloy it also counts how the atoms share the space.", "Our own script averages the atoms' charges, and gives any maximum of the density on a bond between two like atoms of a non-metal or metalloid to those atoms.", "Electrons between the atoms, as in an electride, count as an atom's unless the density has a maximum there."], "structure": {"cell": {"a": 4.082, "c": 20.321}, "sites": [["Pd", "2a", 0, 0, 0], ["Pd", "4d", 0, 0.5, 0.25], ["Pd", "8g", 0, 0.5, 0.0961], ["In", "2b", 0, 0, 0.5], ["Se", "4e", 0, 0, 0.1715]], "relaxed_in": "r²SCAN", "starting_structure": "a calculated one from the Alexandria database"}, "values": {"mean_charges_e": {"Pd": -0.07, "In": 0.86, "Se": -0.18}, "charges_of_unlike_sites_e": {"Pd1": -0.26, "Pd2": 0.09, "Pd3": -0.1}, "mean_basin_volumes_Å3": {"Pd": 17.2, "In": 14.8, "Se": 16.9}}, "ground_state": {"method": "r²SCAN", "program": "our DFT code", "energy_above_hull_meV_per_atom": 58, "magnetic_order": "none"}, "run_times": {"this_property": ["Our DFT code, r²SCAN single point with Bader charges (10 atoms, 576 k-points): 30 s on 4 vCPUs (AMD EPYC)."]}}